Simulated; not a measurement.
{"material": "A free film of tetragonal (P4₂/nmc) Hf0.5Zr0.5O2 with (110) faces, 6 layers of cations thick, at -1.5% biaxial strain, bare", "series": ["A free film of tetragonal (P4₂/nmc) Hf0.5Zr0.5O2 with (110) faces, 6 layers of cations thick, bare. What changes is the strain.", "A free film of a compound in the phase tetragonal (P4₂/nmc) with (110) faces, 6 layers of cations thick, at -1.5% biaxial strain, bare. What changes is the compound.", "A free film of Hf0.5Zr0.5O2 with faces that come from the fluorite cube's {100}, 6 layers of cations thick, at -1.5% biaxial strain, bare. What changes is the phase and its face."], "method": "Plane-wave PAW DFT in VASP 6.6.1, with static nuclei and a 600 eV cutoff, on a neutral periodic film of Hf6Zr6O24 with 14 Å of vacuum and a dipole correction. It was cut from the crystal's r²SCAN+rVV10 structure (indexed on a cell of 3.580, 3.580 and 5.181 Å at 90.0°, 90.0° and 90.0°), with a face of 4.987 × 5.103 Å at 90.0°. Hf and Zr fill alternate planes, which cross the film. Energies are on a 2×2 k-mesh that is shifted off Γ. Levels are on a 2×2 one with Γ, which can miss a band's edge, and so are HSE06's energies, as differences from r²SCAN+rVV10's. One-shot HSE06 is HSE06's energy and levels on r²SCAN+rVV10's orbitals, without self-consistency. There is no vibrational energy, substrate or electrode. The learned potential PET-MAD, with an electrostatic term of ours, relaxed 173 arrangements of a face on 1 cut between the layers of cations, with the inside held, and then 22 whole films. It also relaxed 23 starts made from the forms that like films take at another thickness or strain, in a smaller cell or in a like compound, or from its own with Hf and Zr exchanged. With steps from PET-MAD, r²SCAN+rVV10 relaxed 4 structures, and this is the lowest that keeps the phase. The others ended +0.04, -1.42 and -1.78 eV from it. No larger cell was searched, and no other phase unless this film or a like one fell into it. Every atom was free, with no symmetry. The other functionals' values are single points on that structure and on its crystal's. By our own marks, a film keeps its phase if at most a twentieth of its middle layers' bonds break, as few are new, and as vectors they lie within 0.3 Å of the crystal's on average, and keep 40% of the differences between their lengths. A bond that moves by over 1.2 Å counts as broken.", "known_errors": ["r²SCAN+rVV10's bare surface energies, as means over Wulff shapes, against 17 measured on oxides, nearly all by calorimetry on powders: 28% off on average (our mark is 25%), and 7 are too large in size; the changes between them are 79% off (mark 50%), and 37 of 49 go the right way. This missed our marks. The measurements disagree too: monoclinic ZrO2 has 3.45 J/m² by its heat of solution (Radha et al., 2009), and 1.93 by that of adsorbing water (Drazin and Castro, 2015).", "r²SCAN+rVV10's shifts of the outer atoms, against 18 from diffraction on TiO2, Al2O3, MgO and ZnO: 64% off on average (our mark is 40%), and 12 are too large in size; 16 of 18 have the right sign. This missed our marks.", "The crystals' ionisation energies in HSE06, one-shot or self-consistent, against 9 from photoemission on oxides and GaN: 7% off on average (our mark is 10%), and 3 are too large in size; the changes between them are 71% off (mark 50%), and 24 of 27 go the right way. This missed our marks.", "A search with twice the effort, from another seed, found a lower form, by over 0.02 J/m², in 0 of 40 bare films that keep their phase. The largest gain was 0.00 J/m², or 0% of their mean surface energy.", "The records give the forms so found, but a film with no such start may have missed as much.", "In PBEsol, Quantum ESPRESSO's energies for each area differ from VASP's by 1.1% on average, in 82 of our bare films.", "On average over the 306 of our bare Hf0.5Zr0.5O2 films that had both, one-shot HSE06 differs from self-consistent HSE06 by 0.2% in the energy for each area, +0.05 eV (+0.6%) in the ionisation energy and +0.13 eV (+2.4%) in the gap."], "doubts": ["Some of these results are doubtful; see the notes after them."], "thickness_at_the_crystal's_density_nm": 1.53, "r²SCAN+rVV10_phase": "Of the 48 bonds that its middle has as cut, it has broken 0, and it has made 0 new. As vectors they lie 0.13 Å from the crystal's, and have 92% of the differences between their lengths. The coordination there is 6.9. So it keeps its phase. It is only metastable, as another film that was found lies 1.78 eV a cell (148 meV per cation) lower in r²SCAN+rVV10, at the same lattice. Of the 48 bonds that that one's middle has as cut, it has broken 6, and it has made 0 new. As vectors they lie 0.69 Å from the crystal's, and have -1% of the differences between their lengths. The coordination there is 6.4. So it has left its phase, as it was cut. Of the compound's crystals that we calculated, each turned and strained to fit, the nearest to its middle is monoclinic (P2₁/c), with the atoms a root-mean-square 0.19 Å off, and the next is non-polar orthorhombic (Pbcn), at 0.32 Å. That is no close fit.", "energies": {"about": "The film's energy over that of its crystal under the same strain, for the area of its two faces, so it's their mean.", "surface_energy_J_per_m2": {"r²SCAN+rVV10": 2.095, "r²SCAN": 1.81, "PBEsol": 1.767, "LDA": 2.112, "one-shot HSE06": 1.704, "HSE06": 1.702, "spread_as_percent_of_the_main_value": 20}, "the_compound's_usual_phase": "monoclinic (P2₁/c)", "the_film's_energy_over_that_phase's_crystal_meV_per_cation": {"r²SCAN+rVV10": 671.7, "r²SCAN": 623.9, "PBEsol": 590.0, "LDA": 633.5, "one-shot HSE06": 597.8, "HSE06": 596.1}, "its_own_crystal's_part_of_that_meV_per_cation": {"r²SCAN+rVV10": 117.2, "r²SCAN": 144.7, "PBEsol": 122.4, "LDA": 74.3, "one-shot HSE06": 146.9, "HSE06": 145.6}}, "r²SCAN+rVV10_stress": {"about": "The film's stress beyond its crystal's, as the mean of its two faces. It's positive where a face would shrink, and x is along the cell's first axis.", "surface_stress_N_per_m": {"xx": 4.72, "yy": 6.26, "xy": 0.03}, "the_crystal's_own_GPa": {"xx": -8.43, "yy": -6.26, "xy": 0.0}}, "levels_eV": {"the_top's_vacuum_over_the_bottom's": {"r²SCAN+rVV10": 0.01, "r²SCAN": 0.01, "PBEsol": 0.01, "LDA": 0.01, "HSE06": 0.01}, "about_the_edges": "Against the vacuum beside each face. The film's own edges are its last filled and first empty levels, wherever in the film they lie. The crystal's edges are those of the bulk, placed by the mean potential at the middle layers' cations, so they leave out surface states and confinement.", "the_film's_own_edges": {"r²SCAN+rVV10": {"top": {"ionisation_energy": 7.64, "electron_affinity": 3.7}, "bottom": {"ionisation_energy": 7.64, "electron_affinity": 3.7}, "gap": 3.94}, "one-shot HSE06": {"top": {"ionisation_energy": 8.42, "electron_affinity": 3.24}, "bottom": {"ionisation_energy": 8.41, "electron_affinity": 3.23}, "gap": 5.18}, "HSE06": {"top": {"ionisation_energy": 8.38, "electron_affinity": 3.31}, "bottom": {"ionisation_energy": 8.37, "electron_affinity": 3.31}, "gap": 5.07}}, "the_crystal's_edges": {"r²SCAN+rVV10": {"top": {"ionisation_energy": 8.24, "electron_affinity": 3.53}, "bottom": {"ionisation_energy": 8.23, "electron_affinity": 3.52}, "gap": 4.71}, "one-shot HSE06": {"top": {"ionisation_energy": 8.95, "electron_affinity": 3.02}, "bottom": {"ionisation_energy": 8.94, "electron_affinity": 3.02}, "gap": 5.93}, "HSE06": {"top": {"ionisation_energy": 8.98, "electron_affinity": 3.14}, "bottom": {"ionisation_energy": 8.97, "electron_affinity": 3.13}, "gap": 5.84}}}, "r²SCAN+rVV10_structure": {"about": "Coordinations are Hoppe's effective ones, with their weighted bond lengths. An anion's charge is Bader's, with its hydrogens'. A face's anions are those down to 1.2 Å under its outer layer of cations.", "space_group_within_0.05_A": "P222_1", "its_cut_leaves_two_like_faces": true, "the_crystal": {"coordination": 7.0, "bond_A": 2.149, "bader_charge_e": 2.68, "anions": ["8 O on 4 cations at 2.20 Å, -1.34 e"]}, "layers_of_cations_from_the_top": {"coordination": [4.9, 6.5, 6.9, 6.9, 6.5, 4.9], "bond_A": [2.065, 2.14, 2.148, 2.147, 2.14, 2.065], "bader_charge_e": [2.6, 2.67, 2.68, 2.67, 2.67, 2.6]}, "spacings_between_them_A": [2.616, 2.572, 2.561, 2.572, 2.616], "their_changes_from_the_crystal's_percent": [2.7, 1.0, 0.6, 1.0, 2.7], "each_face's_anions_and_any_foreign_ones_inside": {"top": ["2 O on 2 cations at 2.03 Å, -1.27 e", "2 O on 4 cations at 2.23 Å, -1.34 e"], "bottom": ["2 O on 2 cations at 2.03 Å, -1.27 e", "2 O on 4 cations at 2.23 Å, -1.34 e"]}, "cell_A": [[4.987, 0.0, 0.0], [0.0, 5.103, 0.0], [0.0, 0.0, 28.9]], "fractional_positions": {"O": "0.2530 0.2569 0.7571; 0.7480 0.7440 0.7570; 0.2498 0.7659 0.6899; 0.7508 0.2349 0.6899; 0.2605 0.2724 0.6684; 0.7399 0.7283 0.6684; 0.7419 0.2849 0.5946; 0.2576 0.7156 0.5946; 0.2539 0.2108 0.5834; 0.7454 0.7897 0.5833; 0.7495 0.2124 0.5000; 0.2495 0.3041 0.5000; 0.2496 0.7879 0.5000; 0.7496 0.6961 0.5000; 0.2454 0.2104 0.4166; 0.7538 0.7896 0.4166; 0.7576 0.2847 0.4054; 0.2417 0.7151 0.4054; 0.7603 0.7276 0.3316; 0.2396 0.2716 0.3316; 0.7494 0.2342 0.3101; 0.2506 0.7650 0.3101; 0.7523 0.7432 0.2429; 0.2475 0.2560 0.2429", "Zr": "0.0005 0.0006 0.7264; 0.4999 0.0001 0.6331; 0.9998 0.0002 0.5427; 0.4998 0.0001 0.4573; 0.9997 0.9999 0.3669; 0.4999 0.9997 0.2736", "Hf": "0.5004 0.5005 0.7213; 0.0000 0.5000 0.6335; 0.4997 0.5002 0.5460; 0.9997 0.5001 0.4540; 0.4997 0.4999 0.3665; 0.9999 0.4997 0.2787"}}, "notes_on_the_results": {"doubts": ["Any faces with which it leaves its phase are passed over, so its faces needn't be those that it has at other thicknesses.", "No barrier towards the lower film was calculated, so this one may only rest on a shoulder on the way there."]}, "run_times": ["a crystal's r²SCAN+rVV10 relaxation in VASP, with steps from PET-MAD, 5 runs (12 to 24 atoms): 246 to 776 s each on 16 vCPUs (AMD EPYC, Intel Xeon).", "a crystal's r²SCAN+rVV10 relaxation in VASP, with steps from PET-MAD (12 atoms): 623 s on 8 vCPUs (AMD EPYC).", "a search of the faces with the learned potential PET-MAD, 2 runs (36 atoms): 132 to 195 s each on 16 vCPUs (AMD EPYC, Intel Xeon).", "a film's r²SCAN+rVV10 relaxation in VASP, with steps from PET-MAD, 4 runs (36 atoms): 480 to 933 s each on 16 vCPUs (AMD EPYC).", "relaxations with the learned potential PET-MAD, 4 runs (36 atoms): 29 to 90 s each on 8 vCPUs (AMD EPYC, Intel Xeon).", "a film's single points in VASP, in r²SCAN+rVV10, r²SCAN, PBEsol and the LDA, with Bader's charges by critic2 (36 atoms): 710 s on 16 vCPUs (AMD EPYC).", "a film's one-shot HSE06 single point in VASP, after one in r²SCAN+rVV10 (36 atoms): 411 s on 16 vCPUs (AMD EPYC).", "a film's HSE06 single point in VASP, after one in r²SCAN+rVV10 (36 atoms): 2,045 s on 32 vCPUs (Intel Xeon).", "a crystal's single points in VASP, in r²SCAN+rVV10, r²SCAN, PBEsol and the LDA, with Bader's charges by critic2, 2 runs (12 atoms): 136 to 165 s each on 8 vCPUs (AMD EPYC, Intel Xeon).", "a crystal's one-shot HSE06 single point in VASP, after one in r²SCAN+rVV10, 4 runs (12 atoms): 97 to 210 s each on 8 vCPUs (AMD EPYC).", "a crystal's HSE06 single point in VASP, after one in r²SCAN+rVV10, 2 runs (12 atoms): 750 to 1,110 s each on 16 vCPUs (AMD EPYC).", "a crystal's single points in VASP, in r²SCAN+rVV10, r²SCAN, PBEsol and the LDA, with Bader's charges by critic2, 2 runs (12 atoms): 192 to 322 s each on 16 vCPUs (AMD EPYC).", "a crystal's HSE06 single point in VASP, after one in r²SCAN+rVV10, 2 runs (12 atoms): 929 to 1,123 s each on 32 vCPUs (AMD EPYC)."]}